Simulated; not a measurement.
{"formula": "HfIn2Ga", "space_group": "I4/mmm", "property": "relaxed structure and formation energy", "method": {"name": "r²SCAN", "program": "dft", "known_error": "On alloys and other crystals with few anions or none in our tests, it missed measured formation enthalpies by 0.05 eV per atom and volumes by 1.5% on average. Its competing phases and elements may have used any of our builds. Put on one zero, their energies agreed within 0.13 meV per atom in nine of ten, but about one magnetic run in fifty ended in another state."}, "notes": ["A learned potential took the relaxation's first steps, and DFT finished it. No distortion of lower symmetry was looked for, except any that an order of spins or orbitals brings, so the crystal may be unstable against one.", "The values with spin–orbit coupling rest on a further run, with no atom moved. All the others leave it out.", "The hull is built from a list of measured and predicted phases of these elements, in the same method. Most of those were relaxed by a learned potential and then loosely by DFT, which in a few left the potential's cell as it was.", "In our tests the cohesive energies of 22 transition metals missed by 0.4 eV per atom on average, and a compound carries its elements' errors in proportion.", "The states at the Fermi level are averaged over about 0.1 eV.", "The formation energy is relative to hcp Hf, tetragonal In and α-Ga.", "Our list of phases has no other structure of this formula, so none was compared."], "structure": {"cell": {"a": 4.09, "c": 9.695}, "sites": [["Hf", "2a", 0, 0, 0], ["In", "4d", 0, 0.5, 0.25], ["Ga", "2b", 0, 0, 0.5]], "relaxed_in": "r²SCAN", "before_relaxation": {"source": "a calculated one from the Alexandria database", "space_group": "I4/mmm", "cell": {"a": 4.129, "c": 9.735}, "sites": [["Hf", "2a", 0, 0, 0], ["In", "4d", 0, 0.5, 0.25], ["Ga", "2b", 0, 0, 0.5]]}}, "values": {"formation_energy_eV_per_atom": -0.263, "energy_above_hull_meV_per_atom": 50, "cohesive_energy_eV_per_atom": 3.76, "band_gap_eV": 0.0, "states_at_fermi_level_per_eV_per_atom": 0.25, "unenhanced_sommerfeld_coefficient_mJ_per_K2_per_mol_of_atoms": 0.6, "density_g_per_cm3": 9.79, "volume_Å3_per_atom": 20.27, "magnetic_order": "none", "formation_energy_with_spin_orbit_eV_per_atom": -0.265, "band_gap_with_spin_orbit_eV": 0.0, "states_at_fermi_level_with_spin_orbit_per_eV_per_atom": 0.25, "dimensions_of_bonding": 3, "is_polar": false, "nearest_neighbours_Å": {"Hf–Ga": 2.89, "In–In": 2.89}, "neighbours": {"Hf": "4 Ga at 2.89 Å and 8 In at 3.17 Å [cuboctahedron]", "In": "4 In at 2.89 Å, 4 Hf at 3.17 Å and 4 Ga at 3.17 Å [cuboctahedron]", "Ga": "4 Hf at 2.89 Å and 8 In at 3.17 Å [cuboctahedron]"}, "lowest_mixture_of_other_formulas": [{"formula": "Hf2Ga3", "space_group": "Fdd2", "share_of_atoms": 0.417, "formation_energy_eV_per_atom": -0.561, "structure_is_from": "the Materials Project"}, {"formula": "Hf2In5", "space_group": "P4/mbm", "share_of_atoms": 0.292, "formation_energy_eV_per_atom": -0.251, "structure_is_from": "the Materials Project"}, {"formula": "In", "space_group": "Cmce", "share_of_atoms": 0.292, "formation_energy_eV_per_atom": -0.019, "lies_below_the_elements_reference": true, "structure_is_by_analogy": true}], "energy_above_that_mixture_meV_per_atom": 50}, "notes_on_the_results": {"notes": ["No moments survive from a start with parallel spins."]}, "run_times": {"relaxation_and_ground_state": ["The learned potential PET-MAD, first guess at the structure, which DFT may not use (4 atoms): 12 s on 4 vCPUs (AMD EPYC).", "r²SCAN single point, 3 runs (4 atoms): from 7 s (128 k-points, spin-polarised) to 11 s (400 k-points, spin-polarised, light settings) on 4 vCPUs (Intel Xeon), summing to 25 s.", "r²SCAN relaxation (4 atoms, 512 k-points, 5 steps): 13 s on 4 vCPUs (Intel Xeon).", "r²SCAN relaxation (4 atoms, 3,087 k-points, 3 steps): 9 s on 16 vCPUs (Intel Xeon).", "r²SCAN single point with band energies (4 atoms, 512 k-points, bands at 284 k-points): 18 s on 4 vCPUs (Intel Xeon).", "r²SCAN single point with density of states (4 atoms, 1,728 k-points): 19 s on 4 vCPUs (Intel Xeon).", "r²SCAN+SOC single point with density of states (4 atoms, 1,728 k-points): 18 s on 16 vCPUs (Intel Xeon).", "Together these used 13 vCPU-minutes."]}}